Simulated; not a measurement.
{"formula": "MgAl2(AsO4)2(OH)2·8H2O", "space_group": "P-1", "property": "spin–orbit splittings at the band edges", "method": {"name": "r²SCAN with spin–orbit coupling", "program": "dft", "known_error": "In our tests on 11 semiconductors with no atom heavier than tellurium, r²SCAN's split-off energies were typically 5% under the measured ones (in Carrier and Wei, arXiv:cond-mat/0403409), while its gaps are usually too narrow, and its spin splittings have had only one test against measurement (Sakano et al., arXiv:1205.3005)."}, "notes": ["The bands, and so the gap, were made self-consistent with spin–orbit coupling, with no atom moved.", "The crystal has an inversion, which with time reversal keeps every level twofold, so no band's spins are split.", "Coordinates of k are in the reciprocal axes of the conventional cell.", "The remaining notes are on the crystal's structure and ground state.", "The gap in r²SCAN is typically 20 to 30% too narrow, by our tests."], "values": {"r²SCAN_gap_without_the_coupling_eV": 5.04, "r²SCAN_gap_with_the_coupling_eV": 5.04, "valence_top_at": "zone-boundary point k = (0, 0.5, −0.5)", "conduction_bottom_at": "Γ", "valence_spin_splitting_meV": 0, "valence_spin_splitting_coefficient_α_eV_Å": 0, "conduction_spin_splitting_meV": 0, "conduction_spin_splitting_coefficient_α_eV_Å": 0}, "structure": {"cell": {"a": 5.381, "b": 6.982, "c": 10.35, "alpha": 97.6, "beta": 101.93, "gamma": 110.14}, "sites": [["Mg", "1a", 0, 0, 0], ["Al", "1f", 0.5, 0, 0.5], ["Al", "1h", 0.5, 0.5, 0.5], ["H", "2i", 0.0628, 0.585, 0.2588], ["H", "2i", 0.0933, 0.6492, 0.8193], ["H", "2i", 0.183, 0.671, 0.5124], ["H", "2i", 0.1927, 0.3955, 0.9492], ["H", "2i", 0.3147, 0.9426, 0.2046], ["H", "2i", 0.3141, 0.4046, 0.1014], ["H", "2i", 0.3403, 0.5037, 0.722], ["H", "2i", 0.4158, 0.3127, 0.6751], ["H", "2i", 0.4743, 0.9974, 0.8804], ["As", "2i", 0.0169, 0.9268, 0.6664], ["O", "2i", 0.1055, 0.5103, 0.8069], ["O", "2i", 0.1033, 0.9052, 0.828], ["O", "2i", 0.1295, 0.3134, 0.4366], ["O", "2i", 0.1876, 0.9356, 0.3496], ["O", "2i", 0.2441, 0.3139, 0.0121], ["O", "2i", 0.3095, 0.061, 0.6272], ["O", "2i", 0.329, 0.9547, 0.113], ["O", "2i", 0.3731, 0.7157, 0.5085], ["O", "2i", 0.4808, 0.4686, 0.6866]], "relaxed_in": "r²SCAN", "starting_structure": "a measured one from the Crystallography Open Database"}, "ground_state": {"method": "r²SCAN", "program": "dft", "energy_above_hull_meV_per_atom": 0, "magnetic_order": "none"}, "notes_on_the_results": {"notes": ["Without the coupling, neither edge is a threefold level that lies clear of the other bands, so no split-off energy is given."]}, "run_times": {"this_property": ["r²SCAN+SOC single point with band energies (41 atoms, 30 k-points, with a search for the band edges over many further k-points): 28 s on 16 vCPUs (AMD EPYC)."]}}